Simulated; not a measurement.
{"what": "The passage of one Li atom through monolayer 1H-WSe₂ with O in place of one Se of the upper face.", "series": ["Metals through monolayer 1H-WSe₂ with O in place of one Se of the upper face (the metal changes)", "Li through openings in monolayer 1H-WSe₂ (the opening changes)", "Li through sheets with O in place of one chalcogen of the upper face (the sheet changes)"], "method": "Plane-wave PAW DFT in our DFT code, with a smooth cutoff about 540 eV, Gaussian smearing of 0.01 eV, a dipole correction and a search for lower electronic states at each minimum and top. Structures, and every value that names no other method, are from r²SCAN+rVV10 on Γ alone, at its own lattice constant. The values of HSE06+rVV10, rev-vdW-DF2, RPBE are single points at those structures, and not their own minima or saddles. HSE06's rVV10 has our DFT code's own fitted damping. RPBE has no dispersion. Each value under energies includes the change that r²SCAN+rVV10 gave on a Γ-centred 3×3 k-mesh. The periodic cell is neutral, with one guest, and the sheet free-standing, with no substrate, metal film or field. Energies are static, with no zero-point or thermal terms, and with collinear spin and no spin–orbit coupling.", "search": "The learned potential PET-MAD-S 1.6 proposed the structures: it dropped the atom on up to ten spots of each face (or of one, where they're alike) and put it at 16 random places in the sheet, all within 2.5 Å of the defect's middle, and relaxed 14 ways through, of which 2 had their minima relaxed in DFT. The minima and tops given here were then relaxed in r²SCAN+rVV10, with every atom free and the cell fixed, the tops by a climbing elastic band. The atom was also dropped into the widest channel in r²SCAN+rVV10 itself. The path is the lowest over all those hops, which may be joined through copies by symmetry. Hops that looked far lower than the highest weren't climbed. No path was tried on which the atom stays behind in place of one of the sheet's, so a lower route may exist. The landings and the path were chosen on the coarser k-mesh. In choosing the deepest minimum, one more within 0.15 eV of the lowest was also compared on the finer one.", "lab_check": "The barriers are unchecked, as we found no measured one for a metal's passage through a known opening. Against related measurements, mostly on supported sheets or bulk crystals, r²SCAN+rVV10 missed two of our marks. Taking a top under the free atom's energy plus 0.3 eV as passable, it gave 4 of 5 reported outcomes (3 of them inferred with DFT's help), but not the only one that was blocked, Au at bilayer silica. For K on graphene it gave a binding 46% (0.46 eV) stronger, and a height just over 7% lower, than those on graphite, against marks of 25% and 7%. It met our marks on 6 bond lengths in graphene's holes (1.2% off on average; 4 are EXAFS fits of N-doped carbon powders) and on adatoms' sites and magnetism (5 of 6 right, but not Co's site).", "known_errors": "The search can miss a lower path or minimum. A second one, with other random starts and twice the effort, moved 5 of 58 random cases' barriers by over 0.1 eV: one down by 0.4 eV (53%), and four up by 8 to 14%. Another learned potential led DFT to a barrier over 0.1 eV lower in 2 of 27 (by 4 to 5%), and to such a deeper minimum in 1 of 28 (by 7% of its binding). Cells about twice as large moved 10 barriers by 0.05 eV on average (1.5% of their mean, but 45% of the smallest), and their binding energies by up to 7%, though the cases that depend most on the k-mesh weren't among them. In 4 cases VASP, on the same structures, differed by up to 0.02 eV in the barrier (at most 8%) and up to 0.13 eV in the binding energy (29% of that one).", "definitions": "A minimum counts if the guest has pulled none of the sheet's atoms from its place and lies within 3.3 Å of the defect's axis, or else only where no other was found. A landing is the lowest such one that an atom dropped from that side relaxed into, which can lie within the sheet, or at which the proposed paths stopped at over 2.2 Å from the middle on that side, if the way from there has the same top. A barrier is the path's top over that landing, so it leaves out the energy to get away again afterwards. The binding energy is the free atom's and the empty sheet's, less that of the deepest minimum that counts, which needn't lie on the path. A height is over the sheet's middle plane, as that lies about the atom. The solid metal is bcc Li.", "empty_sheet": {"cell": "W27Se53O1", "unstrained_lattice_constant_A": 3.299, "faces_are_alike": false, "widest_straight_channel_radius_to_the_nuclei_A": 1.84, "cell_moment_muB": {"r²SCAN+rVV10": 0.0, "HSE06+rVV10": 0.0, "rev-vdW-DF2": 0.0, "RPBE": 0.0}, "highest_filled_and_lowest_empty_level_from_the_upper_vacuum_eV": {"r²SCAN+rVV10": [-5.39, -3.72], "HSE06+rVV10": [-5.61, -3.57]}, "about": "This is the lowest form that was found from starts near the plain cut. One whose atoms have hopped to other sites could be lower.", "largest_move_as_the_opening_relaxed_A": 0.24}, "free_atom_moment_muB": {"r²SCAN+rVV10": 1.0, "HSE06+rVV10": 1.0, "rev-vdW-DF2": 1.0, "RPBE": 1.0}, "energies": {"barrier_from_above_eV": {"r²SCAN+rVV10": 3.99, "HSE06+rVV10": 3.83, "rev-vdW-DF2": 4.06, "RPBE": 3.89}, "barrier_from_below_eV": {"r²SCAN+rVV10": 3.46, "HSE06+rVV10": 3.31, "rev-vdW-DF2": 3.54, "RPBE": 3.42}, "binding_energy_eV": {"r²SCAN+rVV10": 1.72, "HSE06+rVV10": 1.7, "rev-vdW-DF2": 1.55, "RPBE": 1.16}, "top_over_the_free_atom_eV": {"r²SCAN+rVV10": 2.27, "HSE06+rVV10": 2.13, "rev-vdW-DF2": 2.52, "RPBE": 2.73}, "deepest_minimum_over_the_solid_metal_eV": {"r²SCAN+rVV10": -0.1}, "top_over_the_solid_metal_eV": {"r²SCAN+rVV10": 3.89}, "deepest_minimum_over_an_adatom_on_the_perfect_sheet_eV": {"r²SCAN+rVV10": -0.52, "HSE06+rVV10": -0.52, "rev-vdW-DF2": -0.52, "RPBE": -0.47}, "top_over_an_adatom_on_the_perfect_sheet_eV": {"r²SCAN+rVV10": 3.47, "HSE06+rVV10": 3.31, "rev-vdW-DF2": 3.55, "RPBE": 3.42}}, "agreement": {"barrier_from_above": "The 4 functionals span 0.23 eV (6% of r²SCAN+rVV10's value), and agree on the sign.", "binding_energy": "The 4 functionals span 0.56 eV (33% of r²SCAN+rVV10's value), and agree on the sign.", "top_over_the_free_atom": "The 4 functionals span 0.60 eV (26% of r²SCAN+rVV10's value), and agree on the sign."}, "rates": {"about": "log₁₀ of the passages a second of an atom at the upper landing, by Arrhenius's law with an assumed, and not calculated, attempt frequency of 10¹³ per second. It leaves out getting away on the far side, and the atom's leaving by easier ways.", "at_100_C": {"r²SCAN+rVV10": -40.9, "HSE06+rVV10": -38.7, "rev-vdW-DF2": -41.8, "RPBE": -39.5, "spread_in_decades": 3.1}, "at_400_C": {"r²SCAN+rVV10": -16.9, "HSE06+rVV10": -15.7, "rev-vdW-DF2": -17.4, "RPBE": -16.1, "spread_in_decades": 1.7}}, "landing_from_above": {"height_A": 2.68, "nearest_neighbours_A": {"O": [1.83], "Se": [2.67, 2.68], "W": [2.85]}, "guest_hirshfeld_moment_muB": 0.0, "guest_bader_charge_e": 0.92, "largest_move_of_a_sheet_atom_A": 0.03, "cell_moment_muB": {"r²SCAN+rVV10": 1.0, "HSE06+rVV10": 1.0, "rev-vdW-DF2": 1.0, "RPBE": 1.0}, "about_the_moments": "On the finer k-mesh r²SCAN+rVV10 gives the cell 0.56 μB, so these moments, and the splitting of any levels, come partly from the coarser one.", "highest_filled_and_lowest_empty_level_from_the_upper_vacuum_eV": {"r²SCAN+rVV10": [-3.5, -3.41], "HSE06+rVV10": [-3.56, -3.29]}}, "landing_from_below": {"height_A": -3.17, "nearest_neighbours_A": {"Se": [2.47, 2.47, 2.48]}, "guest_hirshfeld_moment_muB": 0.0, "guest_bader_charge_e": 0.9, "largest_move_of_a_sheet_atom_A": 0.07, "cell_moment_muB": {"r²SCAN+rVV10": 1.0, "HSE06+rVV10": 1.0, "rev-vdW-DF2": 1.0, "RPBE": 1.0}, "about_the_moments": "On the finer k-mesh r²SCAN+rVV10 gives the cell 0.56 μB, so these moments, and the splitting of any levels, come partly from the coarser one.", "highest_filled_and_lowest_empty_level_from_the_upper_vacuum_eV": {"r²SCAN+rVV10": [-3.85, -3.74], "HSE06+rVV10": [-3.93, -3.61]}}, "top_of_the_path": {"height_A": -0.29, "nearest_neighbours_A": {"W": [2.23, 2.24, 2.26], "Se": [2.3, 2.33, 2.46, 2.59, 2.62]}, "guest_hirshfeld_moment_muB": 0.03, "guest_bader_charge_e": 0.8, "largest_move_of_a_sheet_atom_A": 0.37, "cell_moment_muB": {"r²SCAN+rVV10": 1.0, "HSE06+rVV10": 1.0, "rev-vdW-DF2": 1.0, "RPBE": 1.0}, "highest_filled_and_lowest_empty_level_from_the_upper_vacuum_eV": {"r²SCAN+rVV10": [-5.26, -4.27], "HSE06+rVV10": [-5.56, -4.07]}, "energy_of_bending_the_sheet_alone_eV": 2.75}, "path": {"about": "From above to below, in r²SCAN+rVV10, without the finer mesh. Energies count from the landing from above, and the images' include the smearing's entropy.", "steps": [{"minimum_eV": 0.0, "height_A": 2.68, "nearest_neighbours_A": {"O": [1.83], "Se": [2.67, 2.68], "W": [2.85]}}, {"hop": "not climbed, as it looked far lower than the highest"}, {"minimum_eV": 0.02, "height_A": 2.67, "nearest_neighbours_A": {"O": [1.81], "W": [3.08]}}, {"hop": "climbed", "top_eV": 4.07, "images_height_A": [2.67, 2.12, 1.36, 0.57, -0.29, -1.05, -1.68, -2.51, -3.3], "images_eV": [0.02, 0.54, 2.11, 3.71, 4.07, 3.35, 2.3, 1.18, 0.68], "images_cell_moment_muB": [1.0, 1.0, 1.0, 1.0, 1.0, 1.0, 1.0, 1.0, 1.0]}, {"minimum_eV": 0.68, "height_A": -3.3, "nearest_neighbours_A": {"Se": [2.51, 2.52, 2.56]}}, {"hop": "not climbed, as it looked far lower than the highest"}, {"minimum_eV": 0.52, "height_A": -3.17, "nearest_neighbours_A": {"Se": [2.47, 2.47, 2.48]}}], "crosses_this_far_from_the_axis_A": 1.9, "higher_paths_tops_eV": [4.51]}, "structures": {"about": "Cartesian positions in Å, from r²SCAN+rVV10, of the guest and of 24 of the sheet's atoms about its way.", "cell": [[14.846, 8.572, 0.0], [-14.846, 8.572, 0.0], [0.0, 0.0, 17.0]], "empty": ["W 3.28 -1.89 -0.03", "Se 4.91 -2.84 1.67", "Se 4.95 -2.86 -1.66", "W 1.55 0.89 -0.09", "Se 3.20 0.01 1.63", "Se 3.30 0.01 -1.69", "W 4.93 0.96 0.00", "W -1.55 0.89 -0.09", "O 0.00 0.00 0.94", "Se 0.00 0.00 -1.90", "Se -1.61 2.77 1.63", "Se -1.66 2.85 -1.69", "W 0.00 3.79 -0.03", "Se 1.61 2.77 1.63", "Se 1.66 2.85 -1.69", "W -3.28 -1.89 -0.03", "Se -1.59 -2.78 1.63", "Se -1.64 -2.86 -1.69", "W 1.63 -4.74 0.01", "W 0.00 -1.79 -0.09", "Se 1.59 -2.78 1.63", "Se 1.64 -2.86 -1.69", "Se -3.20 0.01 1.63", "Se -3.30 0.01 -1.69"], "landing_from_above": ["Li 0.00 -0.88 2.58", "W 3.29 -1.88 -0.03", "Se 4.92 -2.84 1.66", "Se 4.96 -2.86 -1.66", "W 1.57 0.90 -0.09", "Se 3.21 0.01 1.63", "Se 3.30 0.02 -1.69", "W 4.93 0.96 0.01", "W -1.57 0.90 -0.09", "O 0.00 0.00 0.97", "Se 0.00 0.01 -1.88", "Se -1.61 2.78 1.62", "Se -1.66 2.85 -1.69", "W 0.00 3.79 -0.03", "Se 1.61 2.78 1.62", "Se 1.66 2.85 -1.69", "W -3.29 -1.88 -0.03", "Se -1.62 -2.79 1.62", "Se -1.65 -2.87 -1.69", "W 1.63 -4.76 0.01", "W 0.00 -1.80 -0.11", "Se 1.62 -2.79 1.62", "Se 1.65 -2.87 -1.69", "Se -3.21 0.01 1.63", "Se -3.30 0.02 -1.69"], "landing_from_below": ["Li 0.00 -2.02 -3.28", "W 3.30 -1.87 -0.04", "Se 4.91 -2.83 1.67", "Se 4.97 -2.86 -1.66", "W 1.57 0.90 -0.11", "Se 3.20 0.02 1.63", "Se 3.32 0.03 -1.71", "W 4.93 0.96 0.01", "W -1.57 0.90 -0.11", "O 0.00 0.01 0.89", "Se 0.00 0.06 -1.93", "Se -1.61 2.76 1.62", "Se -1.67 2.87 -1.69", "W 0.00 3.79 -0.03", "Se 1.61 2.76 1.62", "Se 1.67 2.87 -1.69", "W -3.30 -1.87 -0.04", "Se -1.59 -2.78 1.59", "Se -1.68 -2.89 -1.68", "W 1.63 -4.79 0.00", "W 0.00 -1.77 -0.13", "Se 1.58 -2.78 1.59", "Se 1.68 -2.89 -1.68", "Se -3.20 0.02 1.62", "Se -3.32 0.03 -1.71"], "top_of_the_path": ["Li 1.65 -0.97 -0.40", "W 3.60 -2.07 -0.04", "Se 5.04 -2.91 1.77", "Se 5.10 -2.94 -1.77", "W 1.51 1.25 -0.11", "Se 3.17 0.00 1.51", "Se 3.32 0.04 -1.67", "W 4.96 0.97 0.00", "W -1.55 0.89 -0.10", "O 0.02 -0.02 0.85", "Se -0.01 0.01 -1.91", "Se -1.59 2.77 1.63", "Se -1.66 2.86 -1.69", "W 0.02 3.84 -0.03", "Se 1.61 2.91 1.71", "Se 1.66 3.02 -1.80", "W -3.32 -1.93 -0.03", "Se -1.72 -2.86 1.72", "Se -1.79 -2.95 -1.81", "W 1.64 -4.78 0.00", "W -0.34 -1.94 -0.11", "Se 1.58 -2.73 1.50", "Se 1.63 -2.89 -1.67", "Se -3.19 -0.01 1.62", "Se -3.31 0.01 -1.69"]}, "run_times": ["relaxation with r²SCAN+rVV10 in our DFT code (3 atoms): 8 s on 8 vCPUs (AMD EPYC).", "starting structures, relaxed by the learned potential PET-MAD-S 1.6 (81 atoms): 41 s on 4 vCPUs (AMD EPYC).", "r²SCAN+rVV10 relaxations in our DFT code, with searches for lower electronic states, 12 runs (81 to 82 atoms): 166 to 1,373 s each on 16 vCPUs (AMD EPYC).", "a search for resting places and paths, by the learned potential PET-MAD-S 1.6 (82 atoms): 725 s on 8 vCPUs (AMD EPYC).", "r²SCAN+rVV10 climbing elastic band in our DFT code, with a search for lower electronic states at its top, 2 runs (82 atoms): 1,976 to 2,356 s each on 16 vCPUs (AMD EPYC).", "single points in our DFT code, with searches for lower electronic states, by r²SCAN+rVV10, rev-vdW-DF2, RPBE, 6 runs (1 to 82 atoms): 74 to 4,923 s each on 16 vCPUs (AMD EPYC, AMD EPYC 9755).", "HSE06+rVV10 single point in our DFT code, started from r²SCAN+rVV10's, with searches for lower electronic states, 5 runs (1 to 82 atoms): 17 to 94 s each on one H200.", "single points in our DFT code, with searches for lower electronic states, by r²SCAN+rVV10 (81 atoms): 388 s on 16 vCPUs (AMD EPYC).", "r²SCAN+rVV10 relaxation of the solid metal in our DFT code (1 atoms): 17 s on 8 vCPUs (AMD EPYC)."]}